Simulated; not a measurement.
{"formula": "ScWB2", "space_group": "P2/c", "property": "relaxed structure and formation energy", "method": {"name": "r²SCAN", "program": "dft", "known_error": "On alloys and other crystals with few anions or none in our tests, it missed measured formation enthalpies by 0.05 eV per atom and volumes by 1.5% on average. Its competing phases and elements may have used any of our builds. Put on one zero, their energies agreed within 0.13 meV per atom in nine of ten, but about one magnetic run in fifty ended in another state."}, "notes": ["A learned potential took the relaxation's first steps, and DFT finished it. No distortion of lower symmetry was looked for, except any that an order of spins or orbitals brings, so the crystal may be unstable against one.", "The values with spin–orbit coupling rest on a further run, with no atom moved. All the others leave it out.", "The hull is built from a list of measured and predicted phases of these elements, in the same method. Most of those were relaxed by a learned potential and then loosely by DFT, which in a few left the potential's cell as it was.", "In our tests the cohesive energies of 22 transition metals missed by 0.4 eV per atom on average, and a compound carries its elements' errors in proportion.", "The states at the Fermi level are averaged over about 0.1 eV.", "A label such as B1 counts that element's sites, in the structure's order.", "The formation energy is relative to hcp Sc (ferromagnetic in r²SCAN, unlike the real metal; the moments lower that metal by about 40 meV per Sc atom), bcc W and α-rhombohedral B.", "Our list of phases has no other structure of this formula, so none was compared."], "values": {"formation_energy_eV_per_atom": -0.574, "energy_above_hull_meV_per_atom": 103, "cohesive_energy_eV_per_atom": 6.67, "band_gap_eV": 0.0, "states_at_fermi_level_per_eV_per_atom": 0.3, "unenhanced_sommerfeld_coefficient_mJ_per_K2_per_mol_of_atoms": 0.71, "density_g_per_cm3": 9.29, "volume_Å3_per_atom": 11.19, "magnetic_order": "none", "formation_energy_with_spin_orbit_eV_per_atom": -0.565, "band_gap_with_spin_orbit_eV": 0.0, "states_at_fermi_level_with_spin_orbit_per_eV_per_atom": 0.3, "dimensions_of_bonding": 3, "is_polar": false, "nearest_neighbours_Å": {"B–B": 1.83, "W–B": 2.32, "Sc–B": 2.38}, "neighbours": {"Sc": "7 B at 2.38 to 2.62 Å, 3 Sc (2 at 2.87 and 1 at 3.05 Å) and 7 W at 2.91 to 3.22 Å", "W": "7 B at 2.32 to 2.60 Å, 7 Sc at 2.91 to 3.22 Å and 3 W (1 at 2.92, 1 at 2.94 and 1 at 2.95 Å)", "B1": "2 B at 1.83 and 1.95 Å (115° apart), 4 W at 2.35 to 2.60 Å and 3 Sc (1 at 2.40 and 2 at 2.42 Å)", "B2": "2 B at 1.83 and 1.89 Å (119° apart), 3 W (1 at 2.32, 1 at 2.37 and 1 at 2.45 Å) and 4 Sc at 2.38 to 2.62 Å"}, "lowest_mixture_of_other_formulas": [{"formula": "ScB2", "space_group": "P6/mmm", "share_of_atoms": 0.75, "formation_energy_eV_per_atom": -0.903, "structure_is_from": "the Materials Project"}, {"formula": "W", "share_of_atoms": 0.25}], "energy_above_that_mixture_meV_per_atom": 103}, "structure": {"cell": {"a": 4.501, "b": 4.56, "c": 9.003, "beta": 104.38}, "sites": [["Sc", "4g", 0.1996, 0.1268, 0.1482], ["W", "4g", 0.3054, 0.3769, 0.8579], ["B", "4g", 0.1568, 0.3708, 0.5601], ["B", "4g", 0.3474, 0.1326, 0.4484]], "relaxed_in": "r²SCAN", "before_relaxation": {"source": "a calculated one from the Alexandria database", "space_group": "P2/c", "cell": {"a": 4.515, "b": 4.57, "c": 9.052, "beta": 104.36}, "sites": [["Sc", "4g", 0.1993, 0.1267, 0.148], ["W", "4g", 0.3051, 0.3767, 0.8576], ["B", "4g", 0.1566, 0.3711, 0.5597], ["B", "4g", 0.3475, 0.1315, 0.4489]]}}, "notes_on_the_results": {"notes": ["No lower state came from starting with parallel spins.", "Its electrons could fill whole bands, but these overlap the next by at least 0.79 eV."]}, "run_times": {"relaxation_and_ground_state": ["The learned potential PET-MAD, first guess at the structure, which DFT may not use (16 atoms): 15 s on 4 vCPUs (AMD EPYC).", "r²SCAN single point, 2 runs (16 atoms): 12 s (48 k-points, spin-polarised) and 12 s (196 k-points, light settings) on 4 vCPUs (AMD EPYC).", "r²SCAN single point, 3 runs (16 atoms): from 9 s to 11 s (both of those: 196 k-points, spin-polarised, light settings) on 16 vCPUs (AMD EPYC), summing to 30 s.", "r²SCAN relaxation, 2 runs (16 atoms): 17 s (216 k-points, 6 steps) and 19 s (528 k-points, 4 steps) on 16 vCPUs (AMD EPYC).", "r²SCAN single point with band energies (16 atoms, 270 k-points, bands at 334 k-points): 17 s on 16 vCPUs (AMD EPYC).", "r²SCAN single point with density of states (16 atoms, 112 k-points, 896-point k-mesh for the density of states): 15 s on 16 vCPUs (AMD EPYC).", "r²SCAN+SOC single point with density of states (16 atoms, 112 k-points, 896-point k-mesh for the density of states): 42 s on 16 vCPUs (AMD EPYC).", "Together these used 40 vCPU-minutes."]}}